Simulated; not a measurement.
{"formula": "KMgPuCl6", "space_group": "P-31c", "property": "relaxed structure and formation energy", "method": {"name": "r²SCAN+rVV10", "program": "dft", "known_error": "On compounds of Pa to Cm in our tests, with or without rVV10, it missed over 50 measured formation enthalpies by 0.07 to 0.08 eV per atom and 147 volumes by 2.2% on average."}, "notes": ["A learned potential took the relaxation's first steps, and DFT finished it. No distortion of lower symmetry was looked for, except any that an order of spins or orbitals brings, so the crystal may be unstable against one.", "The values with spin–orbit coupling rest on a further run, with no atom moved and the spins started along c. All the others leave it out. With Pa to Cm we haven't tested the coupling's effect on the formation energy against measurement, and it can differ much between functionals and between programs.", "The hull is built from a list of measured and predicted phases of these elements, in the same method. Most of those were relaxed by a learned potential and then loosely by DFT, which in a few left the potential's cell as it was.", "In our tests the cohesive energies of Th to Cm missed by up to 1 eV per atom.", "The density takes Pu's mass number as 244.", "The formation energy is relative to bcc K, hcp Mg, distorted δ-Pu (not its usual form, antiferromagnetic in r²SCAN+rVV10, unlike the real metal) and Cl₂ molecules.", "Our list of phases has no other structure of this formula, so none was compared.", "A partly filled 5f shell has several states in r²SCAN, and a calculation can end in one that is up to 0.1 eV per atom above the lowest, with another gap and another ranking of the magnetic orders.", "The moments on plutonium are the spins alone, without the orbital moment, which opposes the spin and is usually as large or larger. The real moments on plutonium, and their order, may be quite different, or they may vanish. With five 5f electrons plutonium's real moment is about 1 μB at most, and with six it is zero, so a larger spin here doesn't mean a larger real moment.", "Plutonium has no stable isotope, so this crystal is radioactive.", "With spin–orbit coupling a gap in r²SCAN+rVV10 is usually too narrow, so it needn't be nearer the real one than the gap without.", "r²SCAN+rVV10 can choose the wrong magnetic order, or give one to a crystal that really has none."], "caution": "Some of these results are doubtful; see the notes after them.", "values": {"formation_energy_eV_per_atom": -2.346, "energy_above_hull_meV_per_atom": 49, "cohesive_energy_eV_per_atom": 3.94, "band_gap_eV": 1.1, "gap_is_direct": true, "least_direct_gap_eV": 1.1, "density_g_per_cm3": 3.3, "volume_Å3_per_atom": 29.12, "magnetic_order": "ferromagnetic", "kind_of_order_is_decided_in_this_method": false, "net_moment_μB_per_formula_unit": 5.0, "formation_energy_with_spin_orbit_eV_per_atom": -2.334, "band_gap_with_spin_orbit_eV": 0.96, "dimensions_of_bonding": 3, "is_polar": false, "nearest_neighbours_Å": {"Mg–Cl": 2.51, "Pu–Cl": 2.73, "K–Cl": 3.08}, "neighbours": {"K": "6 Cl at 3.08 Å [KCl₆ octahedron]", "Mg": "6 Cl at 2.51 Å [MgCl₆ octahedron, angles 86 to 95°]", "Pu": "6 Cl at 2.73 Å [PuCl₆ octahedron, angles 78 to 95°]", "Cl": "1 Mg at 2.51 Å, 1 Pu at 2.73 Å and 1 K at 3.08 Å"}, "shortest_distances_of_other_pairs_Å": {"Mg–Pu": 3.95}, "lowest_mixture_of_other_formulas": [{"formula": "K2PuCl5", "space_group": "Pnma", "share_of_atoms": 0.444, "formation_energy_eV_per_atom": -2.459, "structure_is_from": "the Materials Project"}, {"formula": "MgCl2", "space_group": "R-3m", "share_of_atoms": 0.333, "formation_energy_eV_per_atom": -2.229, "structure_is_from": "the Materials Project"}, {"formula": "PuCl3", "space_group": "P6_3/m", "share_of_atoms": 0.222, "formation_energy_eV_per_atom": -2.514, "structure_is_from": "the Materials Project"}], "energy_above_that_mixture_meV_per_atom": 49}, "structure": {"cell": {"a": 6.846, "c": 12.917}, "sites": [["K", "2b", 0, 0, 0], ["Mg", "2c", "1/3", "2/3", 0.25], ["Pu", "2d", "2/3", "1/3", 0.25], ["Cl", "12i", 0.0242, 0.3799, 0.1373]], "relaxed_in": "r²SCAN+rVV10", "before_relaxation": {"source": "a calculated one from the Alexandria database", "space_group": "P-31c", "cell": {"a": 6.919, "c": 13.62}, "sites": [["K", "2b", 0, 0, 0], ["Mg", "2c", "1/3", "2/3", 0.25], ["Pu", "2d", "2/3", "1/3", 0.25], ["Cl", "12i", 0.0216, 0.3796, 0.143]]}}, "notes_on_the_results": {"notes": ["The lowest orders that were compared lie within 1 meV per magnetic atom of each other, so in this method the crystal would order only below about 10 K, if at all, unless other pairs of spins couple more strongly.", "Through its 6 Cl, Mg shares edges with 3 Pu. Through its 6 Cl, Pu shares edges with 3 Mg. That count leaves out K.", "The magnetic order is undecided, since the lowest states are too close to rank with confidence.", "A distortion to a lower symmetry strains the crystal by up to 0.2% and shifts atoms by up to 0.02 Å, which is averaged out in the structure that is given.", "The band gap is direct, at M. Both edges of the gap belong to the majority spin. The valence bands are as high at L, to within 0.01 eV. r²SCAN puts the filled 5f levels of plutonium too high and the empty ones too low, so the real gap may be much wider than r²SCAN's, as it was by 1.5 to 2 eV in our tests of three dioxides."]}, "run_times": {"relaxation_and_ground_state": ["The learned potential PET-OMat, first guess at the structure, which DFT may not use (18 atoms): 7 s on 4 vCPUs (AMD EPYC).", "r²SCAN+rVV10 single point, 2 runs (18 atoms, 32 k-points, spin-polarised): 63 s (light settings) and 95 s on 4 vCPUs (Intel Xeon).", "r²SCAN+rVV10 single point, 21 runs (spin-polarised): from 23 s (18 atoms, 100 k-points, light settings) to 4.6 min (36 atoms, 48 k-points) on 16 vCPUs, summing to 25 min.", "r²SCAN+rVV10 relaxation, 2 runs (18 atoms, spin-polarised): 4.3 min (16 k-points, 11 steps) and 4.3 min (75 k-points, 8 steps) on 16 vCPUs (Intel Xeon).", "r²SCAN+rVV10 relaxation (36 atoms, 12 k-points, spin-polarised, 6 steps): 12 min on 32 vCPUs (Intel Xeon).", "r²SCAN+rVV10 relaxation, with its SCF unconverged (36 atoms, 12 k-points, spin-polarised, 4 steps): 4.8 min on 16 vCPUs (AMD EPYC).", "r²SCAN+rVV10 single point with band energies, 3 runs (18 atoms, spin-polarised): from 56 s (75 k-points, bands at 13 k-points) to 2.3 min (75 k-points, bands at 57 k-points) on 16 vCPUs, summing to 4.5 min.", "r²SCAN+rVV10+SOC single point with band energies, 2 runs (18 atoms, 18 k-points): 6.7 min (bands at 16 k-points) and 34 min (with a search for the band edges over many further k-points) on 16 vCPUs (Intel Xeon).", "Together these used 29 vCPU-hours."]}}